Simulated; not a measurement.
{"formula": "C6H18Cl2O6P2Pd", "space_group": "Cc", "property": "spin–orbit splittings at the band edges", "method": {"name": "r²SCAN with spin–orbit coupling", "program": "dft", "known_error": "In our tests on 11 semiconductors with no atom heavier than tellurium, r²SCAN's split-off energies were typically 5% under the measured ones (in Carrier and Wei, arXiv:cond-mat/0403409), while its gaps are usually too narrow, and its spin splittings have had only one test against measurement (Sakano et al., arXiv:1205.3005)."}, "notes": ["The bands, and so the gap, were made self-consistent with spin–orbit coupling, with no atom moved.", "Coordinates of k are in the reciprocal axes of the conventional cell.", "The remaining notes are on the crystal's structure and ground state.", "In a crystal of molecules, the gap in r²SCAN+rVV10 was typically 35 to 45% narrower than by G₀W₀ in our tests."], "values": {"r²SCAN_gap_without_the_coupling_eV": 3.54, "r²SCAN_gap_with_the_coupling_eV": 3.52, "valence_top_at": "near k = (0, 0, 0.17)", "conduction_bottom_at": "near k = (0.48, 0.44, −0.46)", "valence_spin_splitting_meV": 3, "valence_spin_splitting_coefficient_α_eV_Å": "under 0.05", "conduction_spin_splitting_meV": 1, "conduction_spin_splitting_coefficient_α_eV_Å": "under 0.05"}, "structure": {"cell": {"a": 6.647, "b": 16.565, "c": 13.106, "beta": 98.63}, "sites": [["Pd", "4a", 0.0029, 0.1072, 0.0045], ["H", "4a", 0.0401, 0.2643, 0.8569], ["H", "4a", 0.053, 0.2398, 0.7252], ["H", "4a", -0.0069, 0.3219, 0.528], ["H", "4a", 0.1384, 0.233, 0.567], ["H", "4a", 0.1698, 0.4859, 0.112], ["H", "4a", 0.1722, 0.3962, 0.7643], ["H", "4a", 0.2032, 0.3789, 0.1116], ["H", "4a", 0.2965, 0.0712, 0.3477], ["H", "4a", 0.2846, 0.1361, 0.8422], ["H", "4a", 0.3319, 0.064, 0.7467], ["H", "4a", 0.3522, 0.1977, 0.2551], ["H", "4a", 0.3958, 0.0149, 0.461], ["H", "4a", 0.4136, 0.3516, 0.8153], ["H", "4a", 0.4151, 0.1224, 0.4613], ["H", "4a", 0.3854, 0.4039, 0.6959], ["H", "4a", 0.4198, 0.4429, 0.1384], ["H", "4a", 0.4007, 0.2745, 0.9834], ["H", "4a", 0.4196, 0.1654, 0.7392], ["C", "4a", 0.0366, 0.2618, 0.5049], ["C", "4a", 0.2677, 0.4366, 0.0944], ["C", "4a", 0.323, 0.0709, 0.4321], ["C", "4a", 0.3372, 0.4018, 0.7715], ["C", "4a", 0.3907, 0.1166, 0.791], ["C", "4a", 0.4517, 0.2481, 0.2813], ["P", "4a", 0.2524, 0.3453, 0.3889], ["P", "4a", 0.4543, 0.4825, 0.9423], ["O", "4a", 0.0791, 0.4088, 0.3541], ["O", "4a", 0.1322, 0.0807, 0.471], ["O", "4a", 0.14, 0.2653, 0.4152], ["O", "4a", 0.2754, 0.4365, 0.9842], ["O", "4a", 0.3287, 0.3198, 0.2851], ["O", "4a", 0.3965, 0.4783, 0.8213], ["Cl", "4a", 0.0445, 0.2381, 0.0765], ["Cl", "4a", 0.2806, 0.0623, 0.127]], "relaxed_in": "r²SCAN+rVV10", "starting_structure": "a measured one from the Crystallography Open Database"}, "ground_state": {"method": "r²SCAN+rVV10", "program": "dft", "energy_above_hull_meV_per_atom": 162, "magnetic_order": "none"}, "notes_on_the_results": {"notes": ["Without the coupling, neither edge is a threefold level that lies clear of the other bands, so no split-off energy is given.", "Spins at the valence edge: the band's two branches lie 2.6 meV apart. The edge lies 0.081 Å⁻¹ from Γ, where time reversal makes them meet, and under 1 meV higher than the band there. Near Γ they have no splitting that is linear in k, or one with a coefficient under 0.05 eV Å. The fit gives about 0.026, which is too small to be resolved here.", "Spins at the conduction edge: the band's two branches lie within 1 meV of each other. Near the zone-boundary point k = (0.5, 0.5, −0.5) they have no splitting that is linear in k, or one with a coefficient under 0.05 eV Å. The fit gives about 0.012, which is too small to be resolved here.", "The remaining notes are on the crystal's structure and ground state.", "Its volume ends 6% smaller than in the measured structure from which it began. The calculation leaves out thermal and zero-point expansion."]}, "run_times": {"this_property": ["r²SCAN single point, 2 runs (70 atoms): 16 s (16 k-points) and 39 s (75 k-points) on 16 vCPUs (AMD EPYC).", "r²SCAN single point with band energies, 2 runs (70 atoms, 16 k-points): 36 s (bands at 42 k-points) and 45 s (bands at 53 k-points) on 16 vCPUs (AMD EPYC).", "r²SCAN+SOC single point with band energies (70 atoms, 16 k-points, with a search for the band edges over many further k-points): 2.0 min on 16 vCPUs (AMD EPYC).", "Together these used 69 vCPU-minutes."]}}